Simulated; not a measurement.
{"formula": "Hf2Zr2Ni2In5", "space_group": "P2/m", "property": "plasma frequency and Fermi velocity", "method": {"name": "r²SCAN", "program": "The DFT code and BoltzTraP2 26.3.1", "known_error": "In our tests on 28 metals, its plasma frequencies missed the measured ones by 13% in the median and were mostly too high, most of all in the magnets Fe and FeSn, at 1.7 and 2.6 times the measured."}, "notes": ["BoltzTraP2 interpolated the bands from 1892 irreducible k-points. The sums over the Fermi surface are at 300 K, without spin–orbit coupling. The plasma frequency is Drude's, unscreened. All electrons are taken to have one mean free path λ, which isn't calculated. Correlations that make electrons heavier are left out."], "structure": {"cell": {"a": 7.451, "b": 3.306, "c": 9.002, "beta": 93.89}, "sites": [["Hf", "2m", 0.2985, 0, 0.5607], ["Zr", "2m", 0.3131, 0, 0.1534], ["Ni", "2n", 0.4269, 0.5, 0.3718], ["In", "1b", 0, 0.5, 0], ["In", "2n", 0.0399, 0.5, 0.3345], ["In", "2n", 0.3439, 0.5, 0.8566]], "relaxed_in": "r²SCAN", "starting_structure": "a calculated one, made by putting other elements into a structure from the Materials Project or the Crystallography Open Database and relaxing it with the learned potential PET-OMat"}, "values": {"plasma_frequency_eV": 2.96, "rms_fermi_velocity_1e5_m_per_s": 3.92, "resistivity_times_mean_free_path_1e-16_ohm_m2": 24.2, "lowest_plasma_frequency_eV": 2.21, "highest_plasma_frequency_eV": 3.96, "resistivity_times_mean_free_path_along_best_axis_1e-16_ohm_m2": 14.8, "resistivity_times_mean_free_path_along_worst_axis_1e-16_ohm_m2": 37.8}, "ground_state": {"method": "r²SCAN", "program": "dft", "energy_above_hull_meV_per_atom": 33, "magnetic_order": "none"}, "notes_on_the_results": {"notes": ["The plasma frequency is 3.96 eV along b, 2.41 at 15° from [10−1] and 2.21 at 4° from [101], with a root mean square of 2.96. On their own k-mesh, these sums have 0.44 states per eV and atom at the Fermi level.", "The resistivity times λ is 14.8 × 10⁻¹⁶ Ω m² along b, 33.0 at 8° from [10−1] and 37.8 at 3° from [101], with a harmonic mean of 24.2."]}, "run_times": {"this_property": ["r²SCAN single point with band energies, 8 runs (11 atoms, 216 k-points): from 13 s (bands at 96 k-points) to 41 s (bands at 946 k-points) on 16 vCPUs (AMD EPYC), summing to 3.5 min.", "BoltzTraP2, band interpolation and Boltzmann transport, 4 runs (11 atoms, 8 bands): from 3 s (96 irreducible k-points) to 16 s (1,892 irreducible k-points) on 4 vCPUs (AMD EPYC), summing to 26 s.", "Together these used 57 vCPU-minutes."]}}